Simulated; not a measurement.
{"series": "I_S in monolayer WS₂", "what_changes": "the biaxial strain", "about": "These values are gathered from the members' own records, and the series may have further members that aren't given here. A pair of members is compared in the methods that have both. The methods disagree on it if two put it in opposite orders, each by more than any stated margin, and it's otherwise too close to tell if one is within that margin. Signs are counted likewise. A percentage is null where the mean size is within the margin. Agreement between methods doesn't show that they're right.", "quantities": [{"quantity": "the neutral defect's formation energy, with every element from its own phase, in eV", "methods_and_checks": ["Plane-wave DFT, of single defects or pairs in free-standing monolayers, in cells of 72 to 252 sites at Γ, with no spin–orbit coupling. Each charge's lowest shape and spin was searched for, and charged cells are corrected to a lone defect. HSE06, r²SCAN+rVV10 and rev-vdW-DF2 are relaxed on their own lattices. The screened hybrid, whose exact exchange follows the sheet's screening, is a single point on HSE06's structure. X_Y is X on a site of Y, v a vacancy, ad an adatom and i an interstitial. The levels missed their lab check, by about 15% of the gap against 12 that were measured on substrates, and ordered those no better than chance. HSE06's type of doping was right in 24 of 26 cases. No formation energy was checked against a measurement."], "members": [{"member": "-2%", "HSE06": 3.03, "r²SCAN+rVV10": 3.03, "rev-vdW-DF2": 2.92}, {"member": "0%", "HSE06": 2.89, "r²SCAN+rVV10": 2.9, "rev-vdW-DF2": 2.82}, {"member": "+2%", "HSE06": 2.7, "r²SCAN+rVV10": 2.71, "rev-vdW-DF2": 2.66}, {"member": "+4%", "note": "A carrier spreads over the cell, so this value depends on the cell's size. In r²SCAN+rVV10 it moves by +0.25 eV from Γ to the zone's boundary.", "HSE06": 2.35, "r²SCAN+rVV10": 2.3, "rev-vdW-DF2": 2.28}], "agreement": {"margin": 0.1, "all methods": {"on_each_member's_sign": {"agree": 4, "disagree": 0}, "on_each_pair's_order": {"agree": 5, "disagree": 0, "too_close_to_tell": 1}}, "r²SCAN+rVV10 against HSE06": {"on_each_member's_sign": {"agree": 4, "disagree": 0}, "on_each_pair's_order": {"agree": 6, "disagree": 0}, "mean_difference": -0.0075, "mean_absolute_difference_as_percent_of_the_mean_size": 0.6, "mean_absolute_difference_in_changes_between_members_as_percent_of_their_mean_size": 8.5}, "rev-vdW-DF2 against HSE06": {"on_each_member's_sign": {"agree": 4, "disagree": 0}, "on_each_pair's_order": {"agree": 5, "disagree": 0, "too_close_to_tell": 1}, "mean_difference": -0.0725, "mean_absolute_difference_as_percent_of_the_mean_size": 2.6, "mean_absolute_difference_in_changes_between_members_as_percent_of_their_mean_size": 9.4}}}, {"quantity": "the (+1/0) level, in eV above the middle of each method's own gap", "methods_and_checks": ["Plane-wave DFT, of single defects or pairs in free-standing monolayers, in cells of 72 to 252 sites at Γ, with no spin–orbit coupling. Each charge's lowest shape and spin was searched for, and charged cells are corrected to a lone defect. HSE06, r²SCAN+rVV10 and rev-vdW-DF2 are relaxed on their own lattices. The screened hybrid, whose exact exchange follows the sheet's screening, is a single point on HSE06's structure. X_Y is X on a site of Y, v a vacancy, ad an adatom and i an interstitial. The levels missed their lab check, by about 15% of the gap against 12 that were measured on substrates, and ordered those no better than chance. HSE06's type of doping was right in 24 of 26 cases. No formation energy was checked against a measurement."], "members": [{"member": "-2%", "note": "HSE06's gap is 2.55 eV.", "HSE06": 0.11, "screened hybrid": 0.09, "r²SCAN+rVV10": 0.1, "rev-vdW-DF2": 0.1}, {"member": "0%", "note": "HSE06's gap is 2.36 eV.", "HSE06": 0.24, "screened hybrid": 0.22, "r²SCAN+rVV10": 0.22, "rev-vdW-DF2": 0.18}, {"member": "+2%", "note": "HSE06's gap is 1.87 eV.", "HSE06": 0.31, "screened hybrid": 0.29, "r²SCAN+rVV10": 0.25, "rev-vdW-DF2": 0.26}, {"member": "+4%", "note": "HSE06's gap is 1.38 eV. A carrier spreads over the cell, so this is a shallow, band-like level whose depth is mostly set by the cell's size, above all in the screened hybrid. In r²SCAN+rVV10 it moves by +0.25 eV from Γ to the zone's boundary.", "HSE06": 0.2, "screened hybrid": 0.19, "r²SCAN+rVV10": 0.08, "rev-vdW-DF2": 0.1}], "agreement": {"margin": 0.1, "all methods": {"on_each_member's_sign": {"agree": 2, "disagree": 0, "too_close_to_tell": 2}, "on_each_pair's_order": {"agree": 1, "disagree": 0, "too_close_to_tell": 5}}, "screened hybrid against HSE06": {"on_each_member's_sign": {"agree": 3, "disagree": 0, "too_close_to_tell": 1}, "on_each_pair's_order": {"agree": 2, "disagree": 0, "too_close_to_tell": 4}, "mean_difference": -0.0175, "mean_absolute_difference_as_percent_of_the_mean_size": 8.1, "mean_absolute_difference_in_changes_between_members_as_percent_of_their_mean_size": 4.7}, "r²SCAN+rVV10 against HSE06": {"on_each_member's_sign": {"agree": 2, "disagree": 0, "too_close_to_tell": 2}, "on_each_pair's_order": {"agree": 3, "disagree": 0, "too_close_to_tell": 3}, "mean_difference": -0.0525, "mean_absolute_difference_as_percent_of_the_mean_size": 24.4, "mean_absolute_difference_in_changes_between_members_as_percent_of_their_mean_size": 57.8}, "rev-vdW-DF2 against HSE06": {"on_each_member's_sign": {"agree": 2, "disagree": 0, "too_close_to_tell": 2}, "on_each_pair's_order": {"agree": 2, "disagree": 0, "too_close_to_tell": 4}, "mean_difference": -0.055, "mean_absolute_difference_as_percent_of_the_mean_size": 25.6, "mean_absolute_difference_in_changes_between_members_as_percent_of_their_mean_size": 43.8}}}, {"quantity": "the (0/-1) level, in eV above the middle of each method's own gap", "methods_and_checks": ["Plane-wave DFT, of single defects or pairs in free-standing monolayers, in cells of 72 to 252 sites at Γ, with no spin–orbit coupling. Each charge's lowest shape and spin was searched for, and charged cells are corrected to a lone defect. HSE06, r²SCAN+rVV10 and rev-vdW-DF2 are relaxed on their own lattices. The screened hybrid, whose exact exchange follows the sheet's screening, is a single point on HSE06's structure. X_Y is X on a site of Y, v a vacancy, ad an adatom and i an interstitial. The levels missed their lab check, by about 15% of the gap against 12 that were measured on substrates, and ordered those no better than chance. HSE06's type of doping was right in 24 of 26 cases. No formation energy was checked against a measurement."], "members": [{"member": "-2%", "note": "HSE06's gap is 2.55 eV. At the charge -1, r²SCAN+rVV10 has another shape or spin than HSE06, and rev-vdW-DF2 starts from that. At the charge -1 the same atoms were 0.2 eV lower as another defect, in HSE06, which isn't counted.", "HSE06": 1.04, "screened hybrid": 0.97, "r²SCAN+rVV10": 1.03, "rev-vdW-DF2": 1.08}, {"member": "0%", "note": "HSE06's gap is 2.36 eV.", "HSE06": 1.21, "screened hybrid": 1.17, "r²SCAN+rVV10": 1.18, "rev-vdW-DF2": 1.13}, {"member": "+2%", "note": "HSE06's gap is 1.87 eV.", "HSE06": 1.22, "screened hybrid": 1.18}, {"member": "+4%", "note": "No such level was found in or near the gap."}], "agreement": {"margin": 0.1, "all methods": {"on_each_member's_sign": {"agree": 3, "disagree": 0}, "on_each_pair's_order": {"agree": 1, "disagree": 0, "too_close_to_tell": 2}}, "screened hybrid against HSE06": {"on_each_member's_sign": {"agree": 3, "disagree": 0}, "on_each_pair's_order": {"agree": 2, "disagree": 0, "too_close_to_tell": 1}, "mean_difference": -0.05, "mean_absolute_difference_as_percent_of_the_mean_size": 4.3, "mean_absolute_difference_in_changes_between_members_as_percent_of_their_mean_size": 16.7}, "r²SCAN+rVV10 against HSE06": {"on_each_member's_sign": {"agree": 2, "disagree": 0}, "on_each_pair's_order": {"agree": 1, "disagree": 0}, "mean_difference": -0.02, "mean_absolute_difference_as_percent_of_the_mean_size": 1.8, "mean_absolute_difference_in_changes_between_members_as_percent_of_their_mean_size": 11.8}, "rev-vdW-DF2 against HSE06": {"on_each_member's_sign": {"agree": 2, "disagree": 0}, "on_each_pair's_order": {"agree": 0, "disagree": 0, "too_close_to_tell": 1}, "mean_difference": -0.02, "mean_absolute_difference_as_percent_of_the_mean_size": 5.3, "mean_absolute_difference_in_changes_between_members_as_percent_of_their_mean_size": 70.6}}}]}